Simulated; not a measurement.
{"formula": "C28H20Br2HgN8O2", "space_group": "P-1", "property": "orbital make-up of the electronic states", "method": {"name": "r²SCAN+rVV10, with Löwdin's projections of the states", "program": "our DFT code", "known_error": "In our tests on 61 crystals, our DFT code and VASP agreed within 0.05 eV on a centre and 1 point on a share nine times in ten, but another choice of orbitals often changes a share by 10 to 60% of itself, and typically moves a centre by 0.1 eV, or by 0.3 for an early metal's d and 0.7 for a metal's p."}, "notes": ["Our DFT code projects the states on free atoms' orbitals, made orthogonal by Löwdin's method, and our own script averages over energy, so counts and shares are approximate.", "A shell's centre is the mean energy of the middle 80% of its filled states, over all its element's atoms, and its marks are the means around their 10% and 90% points. Its count includes its share of the bonds, so a formally empty shell has one too.", "What a shell has below the lowest energy that is counted, as in the 2s bands of N, O and F, is left out, so its count can be short.", "Energies are from the valence-band top, and states are counted down to −12 eV, or −17 for Hg 5d. A shell may have gaps between its marks, so its centre is a mean and needn't be a level. Weight in a distant band can pull a mark far out, and the centre too.", "The shares of the highest filled and the lowest empty state are means over any states that are degenerate with them. Those within 0.3 eV can differ, since a flatter band nearby can outweigh that state.", "The rest of the states lies in shells that aren't named, such as most elements' outer s, or in no orbital, as between the atoms. Most metals' empty p shells aren't projected on, so their neighbours' counts and shares take in part of that weight.", "These states are calculated without spin–orbit coupling, which would split Br 4p and Hg 5d.", "The remaining notes are on the crystal's structure and ground state.", "The gap in r²SCAN+rVV10 is typically 20 to 30% too narrow, by our tests."], "caution": "The crystal's structure or ground state is in some doubt; see the notes after the results.", "structure": {"cell": {"a": 3.8, "b": 12.009, "c": 14.173, "alpha": 99.27, "beta": 90.89, "gamma": 90.61}, "sites": [["Hg", "1a", 0, 0, 0], ["C", "2i", -0.0024, 0.8959, 0.6616], ["C", "2i", 0.0158, 0.5637, 0.8015], ["C", "2i", 0.0369, 0.4776, 0.7216], ["C", "2i", 0.0421, 0.3037, 0.5709], ["C", "2i", 0.0741, 0.0953, 0.2415], ["C", "2i", 0.1016, 0.6321, 0.2733], ["C", "2i", 0.1281, 0.2075, 0.4042], ["C", "2i", 0.1332, 0.458, 0.1156], ["C", "2i", 0.1922, 0.4943, 0.6354], ["C", "2i", 0.1998, 0.4078, 0.5597], ["C", "2i", 0.1856, 0.0793, 0.7841], ["C", "2i", 0.2459, 0.6524, 0.1865], ["C", "2i", 0.2612, 0.5671, 0.1095], ["C", "2i", 0.2711, 0.0676, 0.6877], ["O", "2i", 0.3143, 0.2773, 0.3738], ["N", "2i", 0.0174, 0.2131, 0.4955], ["N", "2i", 0.0203, 0.9971, 0.8191], ["N", "2i", 0.1011, 0.717, 0.3494], ["N", "2i", 0.177, 0.9758, 0.6264], ["H", "2i", 0.1246, 0.8547, 0.4912], ["H", "2i", 0.1226, 0.6467, 0.7965], ["H", "2i", 0.1495, 0.3911, 0.0546], ["H", "2i", 0.2079, 0.1627, 0.2131], ["H", "2i", 0.2536, 0.1546, 0.8344], ["H", "2i", 0.3055, 0.5762, 0.63], ["H", "2i", 0.3144, 0.4175, 0.4924], ["H", "2i", 0.3432, 0.7363, 0.1818], ["H", "2i", 0.3736, 0.5843, 0.0435], ["H", "2i", 0.4214, 0.1331, 0.661], ["Br", "2i", 0.5657, 0.1709, 0.0259]], "relaxed_in": "r²SCAN+rVV10", "starting_structure": "a measured one from the Crystallography Open Database"}, "values": {"filled_shells": {"Hg 5d": {"electrons_per_atom": 10.0, "centre_eV": -5.92, "lower_mark_eV": -6.4, "upper_mark_eV": -4.4}, "C 2p": {"electrons_per_atom": 2.6, "centre_eV": -5.27, "lower_mark_eV": -9.6, "upper_mark_eV": -1.4}, "O 2p": {"electrons_per_atom": 4.6, "centre_eV": -3.67, "lower_mark_eV": -7.0, "upper_mark_eV": -1.2}, "N 2p": {"electrons_per_atom": 3.5, "centre_eV": -4.88, "lower_mark_eV": -9.9, "upper_mark_eV": -1.2}, "H 1s": {"electrons_per_atom": 0.7, "centre_eV": -6.27, "lower_mark_eV": -9.9, "upper_mark_eV": -3.2}, "Br 4p": {"electrons_per_atom": 5.6, "centre_eV": -1.87, "lower_mark_eV": -4.2, "upper_mark_eV": -0.8}}, "shares_within_0.3_eV_of_the_valence_band_top_percent": {"C 2p": 77, "N 2p": 15, "Br 4p": 4, "O 2p": 3, "the rest": 1}, "shares_within_0.3_eV_of_the_conduction_band_bottom_percent": {"C 2p": 47, "N 2p": 42, "O 2p": 7, "the rest": 3}, "shares_of_the_highest_filled_state_percent": {"C 2p": 79, "N 2p": 14, "O 2p": 4, "Br 4p": 2, "the rest": 1}, "shares_of_the_lowest_empty_state_percent": {"C 2p": 50, "N 2p": 39, "O 2p": 8, "the rest": 3}}, "ground_state": {"method": "r²SCAN+rVV10", "program": "our DFT code", "energy_above_hull_meV_per_atom": 231, "magnetic_order": "none"}, "notes_on_the_results": {"notes": ["The remaining notes are on the crystal's structure and ground state.", "The crystal's relaxation moved far from the starting structure.", "Its volume ends 7% smaller than in the measured structure from which it began. The calculation leaves out thermal and zero-point expansion."]}, "run_times": {"this_property": ["Our DFT code, r²SCAN+rVV10 single point with density of states (61 atoms, 63 k-points, 300-point k-mesh for the density of states): 2.9 min on 16 vCPUs (AMD EPYC)."]}}